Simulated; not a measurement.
{"formula": "BaSr2Al2Sb4", "space_group": "C2/m", "property": "Mössbauer parameters", "of": {"nucleus": "121Sb"}, "method": {"name": "r²SCAN+rVV10", "program": "dft", "known_error": "In our tests its isomer shifts missed 16 measured ones by 0.5 mm/s on average, and its quadrupole couplings missed 83 measured ones of various elements, three of them Sb's, by 10% in the median."}, "notes": ["The parameters are for atoms at rest. Velocities are for the γ ray of 37.13 keV. The coupling is eQVzz, for the ground level's tabulated quadrupole moment Q of −543 mb (Stone, IAEA, INDC(NDS)-0833, 2021). A site's number counts its element's sites in the structure's order.", "The isomer shift is against InSb, from the density at the nucleus by a straight line that is fitted to the measured shifts of 16 sites. In our tests that line put InSb itself at +0.47 mm/s, and not at zero. How well it ranks similar crystals hasn't been tested.", "Spin–orbit coupling is left out, which can move the gradients at and beside Sb. In our tests it moved some heavy elements' by next to nothing, and Bi's in Bi₂Se₃ by over half."], "caution": "The crystal's structure or ground state is in some doubt; see the notes after the results.", "values": {"sites": {"Sb1": {"isomer_shift_mm_per_s": 0.75, "quadrupole_coupling_mm_per_s": 5.59, "Vzz_1e21_V_per_m2": -12.8, "asymmetry": 0.48, "Vzz_axis": "at 62° to its shortest bond (to Al)"}, "Sb2": {"isomer_shift_mm_per_s": 0.36, "quadrupole_coupling_mm_per_s": -13.2, "Vzz_1e21_V_per_m2": 30.1, "asymmetry": 0.19, "Vzz_axis": "at 16° to its shortest bond (to Al)"}}, "mean_isomer_shift_mm_per_s": 0.56}, "structure": {"cell": {"a": 17.172, "b": 4.462, "c": 8.196, "beta": 110.37}, "sites": [["Ba", "2a", 0, 0, 0], ["Sr", "4i", 0.1249, 0, 0.5426], ["Al", "4i", 0.3268, 0, 0.0186], ["Sb", "4i", 0.2176, 0, 0.2017], ["Sb", "4i", 0.4711, 0, 0.2857]], "relaxed_in": "r²SCAN+rVV10", "starting_structure": "a calculated one from the Alexandria database"}, "ground_state": {"method": "r²SCAN+rVV10", "program": "dft", "energy_above_hull_meV_per_atom": 82, "magnetic_order": "none"}, "notes_on_the_results": {"notes": ["By Löwdin's projections, Sb1's valence shell holds 1.50 s and 3.78 p electrons, of which the p orbital along the axis of Vzz holds 1.33 electrons, and the two across it 1.22 each on average; Sb2's valence shell holds 1.50 s and 3.80 p electrons, of which the p orbital along the axis of Vzz holds 1.05 electrons, and the two across it 1.38 each on average. These counts move charge from anions to cations, so they compare only between sites with like neighbours, and to about 0.03 electron. In our tests such counts followed large changes of a gradient, but not always those of about 10%. In a few test crystals an s electron was worth about −19 mm/s of shift, and a p electron +1.", "The remaining notes are on the crystal's structure and ground state.", "The ground state's bands, in r²SCAN+rVV10, touch or overlap only slightly, and that functional can close a real gap."]}, "run_times": {"this_property": ["r²SCAN+rVV10 single point with electric field gradients, 2 runs (9 atoms): 20 s (648 k-points) and 36 s (1,440 k-points) on 16 vCPUs (AMD EPYC).", "r²SCAN+rVV10 single point (9 atoms, 405 k-points): 21 s on 16 vCPUs (AMD EPYC).", "Together these used 21 vCPU-minutes."]}}